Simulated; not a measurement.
{"formula": "NbCo4Cu", "space_group": "F-43m", "property": "orbital make-up of the electronic states", "method": {"name": "r²SCAN, with Löwdin's projections of the states", "program": "our DFT code", "known_error": "In our tests on 61 crystals, our DFT code and VASP agreed within 0.05 eV on a centre and 1 point on a share nine times in ten, but another choice of orbitals often changes a share by 10 to 60% of itself, and typically moves a centre by 0.1 eV, or by 0.3 for an early metal's d and 0.7 for a metal's p."}, "notes": ["Our DFT code projects the states on free atoms' orbitals, made orthogonal by Löwdin's method, and our own script averages over energy, so counts and shares are approximate.", "A shell's centre is the mean energy of the middle 80% of its filled states, over all its element's atoms, and its marks are the means around their 10% and 90% points. Its count includes its share of the bonds, so a formally empty shell has one too.", "Energies are from the Fermi level, and states are counted down to −12 eV, or −17 for Nb 4d. A shell may have gaps between its marks, so its centre is a mean and needn't be a level. Weight in a distant band can pull a mark far out, and the centre too.", "Densities of states are of both spins, and are converged to about 5%, except beside narrow peaks and in dips. Those at the Fermi level are averaged over about 0.1 eV, so beside a steep edge they take in its tail.", "The rest of the states lies in shells that aren't named, such as most elements' outer s, or in no orbital, as between the atoms. Most metals' empty p shells aren't projected on, so their neighbours' counts and shares take in part of that weight.", "The remaining notes are on the crystal's structure and ground state.", "r²SCAN puts the magnetic metals Cr, Fe and Co too low in energy beside many of their compounds, so one that has been made can seem unstable, most of all where that element is among its competing phases.", "r²SCAN can give a metal moments that are too large, or that the real one lacks, and can choose the wrong order."], "values": {"filled_shells": {"Nb 4d": {"electrons_per_atom": 4.5, "centre_eV": -2.98, "lower_mark_eV": -5.4, "upper_mark_eV": -0.7}, "Co 3d": {"electrons_per_atom": 7.8, "centre_eV": -2.92, "lower_mark_eV": -4.9, "upper_mark_eV": -0.9}, "Cu 3d": {"electrons_per_atom": 9.7, "centre_eV": -3.11, "lower_mark_eV": -4.4, "upper_mark_eV": -1.9}}, "states_at_the_fermi_level_per_eV_per_atom": 1.06, "mean_states_per_eV_per_atom_in_ranges_from_the_fermi_level": {"−1.5 to 0 eV": 0.78, "−0.3 to 0 eV": 0.94, "0 to 0.3 eV": 1.04, "0 to 1.5 eV": 1.04}, "shares_at_the_fermi_level_percent": {"Co 3d": 78, "Nb 4d": 11, "Cu 3d": 2, "the rest": 9}, "states_at_the_fermi_level_per_eV_per_atom_of_its_element": {"Nb 4d": 0.68, "Co 3d": 1.25, "Cu 3d": 0.14}}, "structure": {"cell": {"a": 6.632}, "sites": [["Nb", "4a", 0, 0, 0], ["Co", "16e", 0.625, 0.625, 0.625], ["Cu", "4c", 0.25, 0.25, 0.25]], "relaxed_in": "r²SCAN", "starting_structure": "a calculated one from the Alexandria database"}, "ground_state": {"method": "r²SCAN", "program": "our DFT code", "energy_above_hull_meV_per_atom": 62, "magnetic_order": "ferrimagnetic"}, "notes_on_the_results": {"notes": ["Within 1.5 eV of the Fermi level the density of states, per eV and atom and averaged over about 0.1 eV, is highest (1.43) at +1.40 eV. Within 1.5 eV of the Fermi level it is lowest (0.38) at −0.75 eV."]}, "run_times": {"this_property": ["Our DFT code, r²SCAN single point with density of states (6 atoms, 9×9×9 k-mesh, 17×17×17 k-mesh for the density of states, spin-polarised): 97 s on 4 vCPUs (Intel Xeon)."]}}